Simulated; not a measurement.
{"material": "amorphous Si₈₂Mg₁₈ oxide", "nominal_atomic_percent": {"Mg": 6.38, "O": 64.54, "Si": 29.08}, "how_its_cells_were_made": "The learned potential PET-MAD-S 1.6 cooled 6 melts of about 100 atoms (starting temperature 4000 to 4400 K) at 88 to 96 K/ps, with its pressure corrected to DFT's, to 45% of their starting temperature, and then to 300 K in a few ps. VASP, in r²SCAN+rVV10 without spin, then relaxed each glass's atoms and volume at 0 K. Springs kept the hot anions from pairing. So fast a quench leaves more disorder than a real glass has, and the composition may really crystallise or unmix.", "cell": "Number 6 of 6. One cell's values scatter about the glass's.", "atoms_in_the_cell": {"Mg": 6, "O": 64, "Si": 29}, "structure": {"method": "A learned potential's quench, last relaxed in r²SCAN+rVV10 by our DFT code.", "cubic_cell_side_angstrom": 11.254, "positions_angstrom": {"Mg": [[0.18, 0.27, 9.75], [10.51, 2.89, 8.79], [7.27, 10.82, 6.6], [6.81, 4.63, 4.74], [9.65, 8.94, 8.19], [7.43, 8.09, 5.83]], "O": [[8.58, 10.38, 2.6], [8.56, 1.11, 6.41], [10.67, 1.95, 10.63], [3.13, 9.36, 7.46], [3.6, 6.8, 8.17], [6.33, 2.08, 7.67], [6.7, 7.51, 0.72], [7.32, 3.29, 2.98], [7.68, 3.52, 5.91], [8.57, 10.59, 8.12], [1.71, 5.77, 10.22], [3.77, 8.78, 2.39], [7.43, 8.63, 9.64], [2.86, 4.59, 5.48], [10.73, 9.6, 9.8], [3.19, 6.52, 3.7], [1.91, 0.73, 9.06], [7.94, 5.51, 1.92], [5.1, 4.7, 3.91], [9.86, 8.23, 3.53], [0.53, 3.59, 4.82], [4.06, 9.24, 4.95], [7.91, 5.67, 10.58], [0.79, 3.87, 0.55], [10.17, 4.46, 10.14], [6.39, 9.2, 7.14], [6.01, 9.9, 3.15], [0.46, 8.36, 5.35], [10.65, 10.55, 4.28], [8.71, 5.46, 8.11], [9.51, 4.35, 3.71], [2.72, 6.92, 1.04], [5.11, 2.78, 1.48], [5.64, 5.14, 0.54], [5.36, 1.9, 4.08], [1.75, 2.56, 6.91], [9.11, 7.69, 6.88], [2.36, 8.29, 9.9], [5.66, 3.13, 10.1], [10.63, 10.26, 6.81], [6.93, 10.07, 0.62], [9.96, 7.13, 9.63], [8.7, 2.88, 8.37], [0.4, 7.73, 0.27], [7.7, 6.18, 5.54], [3.86, 2.32, 8.4], [9.45, 3.41, 1.26], [4.86, 8.82, 9.31], [10.21, 5.29, 6.08], [6.77, 0.94, 2.08], [3.37, 3.92, 11.15], [1.52, 3.36, 9.29], [1.27, 8.15, 2.89], [8.16, 9.73, 5.08], [1.78, 10.59, 5.6], [3.75, 0.01, 3.34], [2.73, 2.16, 4.51], [4.75, 6.29, 5.91], [5.12, 4.51, 7.88], [0.17, 6.08, 3.91], [10.73, 1.13, 8.09], [4.12, 0.34, 5.93], [9.1, 8.54, 0.39], [6.18, 6.87, 8.1]], "Si": [[3.97, 1.15, 4.49], [4.41, 9.79, 3.44], [6.24, 8.44, 8.54], [4.9, 6.06, 7.51], [8.91, 6.1, 6.63], [0.1, 7.68, 3.9], [10.57, 3.34, 0.11], [7.85, 2.54, 7.11], [6.08, 2.27, 2.66], [5.29, 3.01, 8.51], [3.28, 10.16, 6.07], [3.44, 8.33, 8.7], [9.64, 0.27, 7.38], [2.74, 7.54, 2.54], [9.27, 9.73, 3.9], [7.06, 10.63, 2.13], [1.98, 3.23, 5.46], [8.6, 4.12, 2.42], [4.94, 3.72, 0.18], [10.74, 4.81, 4.64], [1.88, 4.22, 10.63], [7.03, 5.93, 0.64], [9.18, 5.67, 9.61], [3.98, 5.49, 4.68], [2.27, 2.12, 8.42], [1.83, 7.19, 10.98], [0.3, 9.97, 5.51], [7.53, 8.71, 0.01], [10.4, 8.32, 10.71]]}}, "density": {"method": "The volume that VASP's r²SCAN+rVV10 gave after the learned potential's quench.", "known_error": "It was 4% from the measured density (root mean square) in 45 oxide glasses and dense films.", "g_per_cm3": 2.31}, "thermal_conductivity": {"method": "Calculated by the harmonic theory of Allen and Feldman, in r²SCAN+rVV10 without spin, by our plane-wave PAW DFT code. That relaxed the cell's atoms again at its volume, to 0.003 eV/Å, and found its force constants by perturbation theory, at 500 eV and Γ. They were interpolated to 4×4×4 wavevectors, with the long-ranged forces of the Born charges. A mode's diffusivity sums its couplings to the others by the heat flux, and we gave that sum's delta function a Gaussian's standard deviation of 1.5 meV, which is four spacings of the lower half of the modes. The modes have Bose–Einstein statistics, and the structure is frozen at every temperature. Anharmonicity, the long free paths of sound waves, any electrons' heat and a film's interfaces are left out.", "known_error": "It usually reads low, and it failed its check on films. For about 55 bulk oxide glasses at room temperature, it gave a median 0.8 of the measured value, and 0.65 to 1.1 for eight in ten. About a quarter of those were measured as diffusivities, which we multiplied by our own heat capacities. For 19 oxide and nitride films the median was 0.8 too, but that range was 0.5 to 1.6, and it predicted the changes between one laboratory's films no better than assuming none. In–Zn and In–Ga–Zn oxides read 0.45 to 0.75, and no oxide of Hf or Zr could be checked. Other temperatures are nearly unchecked, and the cold values can be much lower still, as Si₃N₄'s was at 100 K.", "at_300_k_w_per_m_k": 0.89, "along_x_y_and_z_at_300_k_w_per_m_k": [0.988, 0.869, 0.814], "by_temperature_w_per_m_k": {"100 K": 0.432, "150 K": 0.608, "200 K": 0.733, "250 K": 0.823, "300 K": 0.89, "400 K": 0.982, "500 K": 1.04, "600 K": 1.08}}, "dielectric_response": {"method": "Perturbation theory in r²SCAN+rVV10 by our DFT code, on a shifted 2×2×2 mesh, with the ions' part from the harmonic modes at Γ. One soft mode can dominate that part in a cell.", "known_error": "These weren't themselves checked against measurements. In 356 oxide cells both constants were a median 2% above those of a method in VASP, whose static constant erred by about 25% against measured oxides. That one was 1.6 to 1.8 times too high for five of nine films with much La or Zr, and only 0.4 to 0.6 of the four highest measured constants, those of Nb₂O₅, SrTa₂O₆, LaLuO₃ and a bismuth borate.", "electronic_dielectric_constant": 2.22, "static_dielectric_constant": 4.53, "mean_born_charges_e": {"Mg": 1.94, "O": -1.62, "Si": 3.18}}, "run_times": ["r²SCAN+rVV10 relaxation, perturbation theory with a field and Allen–Feldman sums in our DFT code (99 atoms): 422 s on 16 vCPUs (AMD EPYC)."]}